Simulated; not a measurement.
{"formula": "LaFe", "space_group": "R-3m", "property": "altermagnetism and spin splitting", "method": {"name": "r²SCAN+rVV10", "program": "dft", "known_error": "Its classing of a given order agreed with a second analysis for all 137 antiferromagnets in our tests, so it is as sure as the calculated order and structure."}, "notes": ["These values belong to the calculated collinear order, which may well not be the real one, and another order would have others.", "The remaining notes are on the crystal's structure and ground state.", "r²SCAN puts the magnetic metals Cr, Fe and Co too low in energy beside many of their compounds, so one that has been made can seem unstable, most of all where that element is among its competing phases.", "r²SCAN+rVV10 can give a metal moments that are too large, or that the real one lacks, and can choose the wrong order."], "caution": "The crystal's structure or ground state is in some doubt; see the notes after the results.", "structure": {"cell": {"a": 4.206, "c": 19.065}, "sites": [["La", "6c", 0, 0, 0.0963], ["Fe", "6c", 0, 0, 0.3234]], "relaxed_in": "r²SCAN+rVV10", "starting_structure": "a calculated one from the Alexandria database"}, "values": {"is_altermagnet": false, "largest_spin_moment_within_a_sphere_μB": 2.55}, "ground_state": {"method": "r²SCAN+rVV10", "program": "dft", "energy_above_hull_meV_per_atom": 224, "magnetic_order": "antiferromagnetic"}, "notes_on_the_results": {"notes": ["In the calculated order, spins are parallel out to 6.44 Å, and opposed in all of the Fe–Fe pairs at 6.45 Å and in all at 6.73 Å. The real crystal's pattern can be another.", "It isn't an altermagnet, since a translation takes one spin's atoms to the other's, which makes the two spins' bands the same at every k-point. None of the orders that were searched is one.", "The remaining notes are on the crystal's structure and ground state.", "The crystal's relaxation moved far from the starting structure.", "The crystal's strongest bonds, judged by their lengths, formed layers before its relaxation, and now form a three-dimensional network."]}}